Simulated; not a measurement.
{"formula": "LaYIn2Se4", "space_group": "P2/m", "property": "relaxed structure and formation energy", "method": {"name": "r²SCAN+rVV10", "program": "dft", "known_error": "On compounds with a large volume per atom in our tests, it missed measured formation enthalpies by 0.06 eV per atom and volumes by 1.7% on average. Its competing phases and elements may have used any of our builds. Put on one zero, their energies agreed within 0.13 meV per atom in nine of ten, but about one magnetic run in fifty ended in another state."}, "notes": ["A learned potential took the relaxation's first steps, and DFT finished it. No distortion of lower symmetry was looked for, except any that an order of spins or orbitals brings, so the crystal may be unstable against one.", "The hull is built from a list of measured and predicted phases of these elements, in the same method. Most of those were relaxed by a learned potential and then loosely by DFT, which in a few left the potential's cell as it was.", "In our tests the cohesive energies of 22 transition metals missed by 0.4 eV per atom on average, and a compound carries its elements' errors in proportion.", "A label such as In1 counts that element's sites, in the structure's order.", "Our list of phases has no other structure of this formula, so none was compared."], "caution": "Some of these results are doubtful; see the notes after them.", "values": {"formation_energy_eV_per_atom": -1.507, "energy_above_hull_meV_per_atom": 87, "cohesive_energy_eV_per_atom": 4.59, "band_gap_eV": 0.88, "gap_is_direct": false, "least_direct_gap_eV": 1.11, "density_g_per_cm3": 5.42, "volume_Å3_per_atom": 29.62, "magnetic_order": "none", "dimensions_of_bonding": 3, "is_polar": false, "nearest_neighbours_Å": {"Y–Se": 2.88, "La–Se": 2.99, "In–Se": 3.23}, "neighbours": {"La": "6 Se (4 at 2.99 and 2 at 3.00 Å) [LaSe₆ octahedron, angles 86 to 94°]", "Y": "6 Se (2 at 2.88 and 4 at 2.90 Å) [YSe₆ octahedron, angles 86 to 94°]", "In1": "6 Se (4 at 3.32 and 2 at 3.33 Å) [InSe₆ octahedron, angles 79 to 101°]", "In2": "6 Se at 3.23 Å [InSe₆ octahedron, angles 79 to 101°]", "Se1": "2 Y at 2.90 Å, 1 La at 3.00 Å and 3 In (1 at 3.23 and 2 at 3.32 Å)", "Se2": "1 Y at 2.88 Å, 2 La at 2.99 Å and 3 In (2 at 3.23 and 1 at 3.33 Å)"}, "lowest_mixture_of_other_formulas": [{"formula": "LaY3Se6", "space_group": "P2_1/m", "share_of_atoms": 0.312, "formation_energy_eV_per_atom": -2.25, "structure_is_by_analogy": true}, {"formula": "La3YSe6", "space_group": "Pnnm", "share_of_atoms": 0.312, "formation_energy_eV_per_atom": -2.327, "structure_is_by_analogy": true}, {"formula": "InSe", "space_group": "R3m", "share_of_atoms": 0.25, "formation_energy_eV_per_atom": -0.654, "structure_is_from": "the Materials Project"}, {"formula": "In", "share_of_atoms": 0.125}], "energy_above_that_mixture_meV_per_atom": 87}, "structure": {"cell": {"a": 7.338, "b": 4.226, "c": 8.017, "beta": 107.63}, "sites": [["La", "1a", 0, 0, 0], ["Y", "1e", 0.5, 0.5, 0], ["In", "1f", 0, 0.5, 0.5], ["In", "1g", 0.5, 0, 0.5], ["Se", "2m", 0.274, 0, 0.7883], ["Se", "2n", 0.2509, 0.5, 0.2168]], "relaxed_in": "r²SCAN+rVV10", "before_relaxation": {"source": "a calculated one from the Alexandria database", "space_group": "P2/m", "cell": {"a": 7.407, "b": 4.273, "c": 8.085, "beta": 107.68}, "sites": [["La", "1a", 0, 0, 0], ["Y", "1e", 0.5, 0.5, 0], ["In", "1f", 0, 0.5, 0.5], ["In", "1g", 0.5, 0, 0.5], ["Se", "2m", 0.2737, 0, 0.7899], ["Se", "2n", 0.2492, 0.5, 0.2143]]}}, "notes_on_the_results": {"notes": ["Through its 6 Se, La shares edges with 2 La, 4 Y and 6 In, and corners with 6 In. Through its 6 Se, Y shares edges with 4 La, 2 Y and 6 In, and corners with 6 In. Through its 6 Se, In1 shares edges with 4 La, 2 Y and 6 In, and corners with 6 Y. Through its 6 Se, In2 shares edges with 2 La, 4 Y and 6 In, and corners with 6 La.", "The formation energy is relative to double hcp La, hcp Y (ferromagnetic in r²SCAN+rVV10, unlike the real metal; the moments lower that metal by about 40 meV per Y atom), fcc In and trigonal Se.", "No moments survive from a start with parallel spins.", "The band gap is indirect, from the zone-boundary point k = (0, 0, 0.5) to the zone-boundary point k = (0.5, 0.5, −0.5). The least direct gap lies at the zone-boundary point k = (0, 0, 0.5). Here k is in the reciprocal axes of the conventional cell.", "At its size, the gap in r²SCAN+rVV10 is typically 20 to 40% too narrow, by our tests, and can be under half the real one."]}, "run_times": {"relaxation_and_ground_state": ["The learned potential PET-MAD, first guess at the structure, which DFT may not use (8 atoms): 15 s on 4 vCPUs (Intel Xeon).", "r²SCAN+rVV10 single point, 2 runs (8 atoms): 14 s (36 k-points, spin-polarised) and 17 s (192 k-points) on 4 vCPUs (AMD EPYC).", "r²SCAN+rVV10 relaxation (8 atoms, 36 k-points, 5 steps): 14 s on 4 vCPUs (AMD EPYC).", "r²SCAN+rVV10 relaxation, 2 runs (8 atoms): 8 s (80 k-points, 4 steps) and 14 s (168 k-points, 3 steps) on 16 vCPUs (AMD EPYC).", "r²SCAN+rVV10 single point with band energies (8 atoms, 36 k-points, bands at 102 k-points): 7 s on 16 vCPUs (AMD EPYC).", "r²SCAN+rVV10 single point with band energies (8 atoms, 36 k-points, bands at 51 k-points): 13 s on 4 vCPUs (AMD EPYC).", "Together these used 13 vCPU-minutes."]}}